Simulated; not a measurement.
{"formula": "MgCu3Ga3", "space_group": "R-3", "property": "relaxed structure and formation energy", "method": {"name": "r²SCAN", "program": "dft", "known_error": "On alloys and other crystals with few anions or none in our tests, it missed measured formation enthalpies by 0.05 eV per atom and volumes by 1.5% on average. Its competing phases and elements may have used any of our builds. Put on one zero, their energies agreed within 0.13 meV per atom in nine of ten, but about one magnetic run in fifty ended in another state."}, "notes": ["A learned potential took the relaxation's first steps, and DFT finished it. No distortion of lower symmetry was looked for, except any that an order of spins or orbitals brings, so the crystal may be unstable against one.", "The hull is built from a list of measured and predicted phases of these elements, in the same method. Most of those were relaxed by a learned potential and then loosely by DFT, which in a few left the potential's cell as it was.", "In our tests the cohesive energies of 22 transition metals missed by 0.4 eV per atom on average, and a compound carries its elements' errors in proportion.", "The states at the Fermi level are averaged over about 0.1 eV.", "The formation energy is relative to hcp Mg, fcc Cu and α-Ga.", "Our list of phases has no other structure of this formula, so none was compared."], "values": {"formation_energy_eV_per_atom": -0.13, "energy_above_hull_meV_per_atom": 49, "cohesive_energy_eV_per_atom": 3.26, "band_gap_eV": 0.0, "states_at_fermi_level_per_eV_per_atom": 0.22, "unenhanced_sommerfeld_coefficient_mJ_per_K2_per_mol_of_atoms": 0.52, "density_g_per_cm3": 6.44, "volume_Å3_per_atom": 15.61, "magnetic_order": "none", "dimensions_of_bonding": 3, "is_polar": false, "nearest_neighbours_Å": {"Cu–Ga": 2.41, "Mg–Cu": 2.62}, "neighbours": {"Mg": "6 Cu (3 at 2.62 and 3 at 2.63 Å) and 6 Ga (3 at 2.98 and 3 at 3.02 Å)", "Cu": "5 Ga (4 at 2.41 to 2.57 and 1 at 2.88 Å), 2 Cu at 2.56 Å and 2 Mg at 2.62 and 2.63 Å", "Ga": "5 Cu (4 at 2.41 to 2.57 and 1 at 2.88 Å), 3 Ga (2 at 2.73 and 1 at 2.75 Å) and 2 Mg at 2.98 and 3.02 Å"}, "lowest_mixture_of_other_formulas": [{"formula": "Mg2Cu6Ga5", "space_group": "Pm-3", "share_of_atoms": 0.796, "formation_energy_eV_per_atom": -0.191, "structure_is_from": "the Materials Project"}, {"formula": "CuGa2", "space_group": "Fm-3m", "share_of_atoms": 0.122, "formation_energy_eV_per_atom": -0.099, "structure_is_by_analogy": true}, {"formula": "MgCuGa2", "space_group": "Cmcm", "share_of_atoms": 0.082, "formation_energy_eV_per_atom": -0.187, "structure_is_by_analogy": true}], "energy_above_that_mixture_meV_per_atom": 49}, "structure": {"cell": {"a": 7.231, "c": 14.48}, "sites": [["Mg", "6c", 0, 0, 0.1709], ["Cu", "18f", 0.0022, 0.3026, 0.5462], ["Ga", "18f", 0.0019, 0.6627, 0.2883]], "relaxed_in": "r²SCAN", "before_relaxation": {"source": "a calculated one from the Alexandria database", "space_group": "R-3", "cell": {"a": 7.335, "c": 14.68}, "sites": [["Mg", "6c", 0, 0, 0.1711], ["Cu", "18f", 0.0022, 0.303, 0.5461], ["Ga", "18f", 0.0014, 0.6622, 0.2884]]}}, "notes_on_the_results": {"notes": ["The CuGa₂ in the mixture lies 21 meV per atom below a measured form, which is in space group P4/mmm (COD 1524302).", "No lower state came from starting with parallel spins."]}, "run_times": {"relaxation_and_ground_state": ["The learned potential PET-MAD, first guess at the structure, which DFT may not use (14 atoms): 12 s on 4 vCPUs (Intel Xeon).", "r²SCAN single point, 2 runs (14 atoms): 23 s (162 k-points, light settings) and 24 s (50 k-points, spin-polarised) on 4 vCPUs (Intel Xeon).", "r²SCAN single point, 3 runs (14 atoms): from 8 s (162 k-points, spin-polarised, light settings) to 16 s (500 k-points) on 16 vCPUs, summing to 33 s.", "r²SCAN relaxation, 2 runs (14 atoms, 5 steps): 15 s (162 k-points) and 19 s (500 k-points) on 16 vCPUs (AMD EPYC).", "r²SCAN single point with band energies (14 atoms, 6×6×6 k-mesh, bands at 246 k-points): 14 s on 16 vCPUs (Intel Xeon).", "Together these used 26 vCPU-minutes."]}}